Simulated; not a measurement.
{"formula": "Sr4RuNbO8", "space_group": "Cmmm", "property": "Mössbauer parameters", "of": {"nucleus": "99Ru"}, "method": {"name": "r²SCAN", "program": "dft", "known_error": "In our tests its isomer shifts missed 11 measured ones by 0.06 mm/s on average, of a range of 1.9."}, "notes": ["The parameters are for atoms at rest. Velocities are for the γ ray of 89.4 keV. The coupling is eQVzz, for the excited level's tabulated quadrupole moment Q of +231 mb (Stone, IAEA, INDC(NDS)-0833, 2021).", "The hyperfine field rests on the calculated magnetic order, leaves out its orbital and dipolar parts, which can be as large, and isn't given as a value. In our tests on two oxides, with parallel spins, it was 0.9 and 2.9 times the measured one.", "The isomer shift is against Ru metal, from the density at the nucleus by a straight line that is fitted to the measured shifts of 11 sites. Four of those are complex ions, which we calculated in salts of our own choice. We haven't compared this nucleus's calculated couplings with measured ones.", "The gradients are those of the magnetic state, whose order, uneven filling of the orbitals or slight distortion can give a site a gradient or an asymmetry that the structure's symmetry forbids.", "The gradient at Ru depends on how its open d shell is filled, which spin–orbit coupling, left out here, can change. In our tests on four salts of Fe with nearly degenerate d orbitals, the splittings were mostly 1.6 to 3 times too large.", "The remaining notes are on the crystal's structure and ground state.", "r²SCAN can choose the wrong magnetic order, or give one to a crystal that really has none."], "caution": "The crystal's structure or ground state is in some doubt; see the notes after the results.", "values": {"sites": {"Ru": {"isomer_shift_mm_per_s": -0.5, "quadrupole_coupling_mm_per_s": -1.35, "Vzz_1e21_V_per_m2": -17.5, "asymmetry": 0.22, "Vzz_axis": "along c", "contact_hyperfine_field_T": null}}}, "structure": {"cell": {"a": 5.64, "b": 12.631, "c": 5.565}, "sites": [["Sr", "4i", 0, 0.3532, 0], ["Sr", "4j", 0, 0.1437, 0.5], ["Ru", "2a", 0, 0, 0], ["Nb", "2c", 0.5, 0, 0.5], ["O", "4i", 0, 0.163, 0], ["O", "4j", 0, 0.3387, 0.5], ["O", "8o", 0.2545, 0, 0.2529]], "relaxed_in": "r²SCAN", "starting_structure": "a calculated one, made by putting other elements into a structure from the Materials Project or the Crystallography Open Database and relaxing it with the learned potential PET-OMat"}, "ground_state": {"method": "r²SCAN", "program": "dft", "energy_above_hull_meV_per_atom": 13, "magnetic_order": "antiferromagnetic"}, "notes_on_the_results": {"notes": ["At Ru the calculation gives a contact hyperfine field of size 19.5 T.", "By Löwdin's projections, Ru's d orbitals hold 6.48 electrons, and dxy + dx²−y² − (dxz + dyz)/2 − dz² is −0.54, with z along the axis of Vzz. These counts move charge from anions to cations, so they compare only between sites with like neighbours, and to about 0.03 electron. A positive imbalance makes Vzz more positive, but uneven p orbitals, which aren't counted, often outweigh it.", "The remaining notes are on the crystal's structure and ground state.", "Without a U, the gap in r²SCAN of a compound with moments on an open d shell can be several times too narrow.", "The ground state leaves out spin–orbit coupling, which is strong on Ru, and can change or remove the moments, and with them the order and any gap."]}, "run_times": {"this_property": ["r²SCAN single point with electric field gradients (28 atoms, 252 k-points, spin-polarised): 68 s on 16 vCPUs (AMD EPYC).", "r²SCAN single point (28 atoms, 252 k-points, spin-polarised): 88 s on 16 vCPUs (AMD EPYC).", "Together these used 42 vCPU-minutes."]}}